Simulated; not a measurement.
{"formula": "KBiF6", "space_group": "Ia-3", "property": "spin–orbit splittings at the band edges", "method": {"name": "r²SCAN with spin–orbit coupling", "program": "dft", "known_error": "In our tests on 11 semiconductors with no atom heavier than tellurium, r²SCAN's split-off energies were typically 5% under the measured ones (in Carrier and Wei, arXiv:cond-mat/0403409), while its gaps are usually too narrow, and its spin splittings have had only one test against measurement (Sakano et al., arXiv:1205.3005)."}, "notes": ["The bands, and so the gap, were made self-consistent with spin–orbit coupling, with no atom moved.", "The crystal has an inversion, which with time reversal keeps every level twofold, so no band's spins are split.", "The remaining notes are on the crystal's structure and ground state.", "The gap of a halide in r²SCAN is typically 25 to 35% too narrow, by our tests."], "values": {"r²SCAN_gap_without_the_coupling_eV": 3.93, "r²SCAN_gap_with_the_coupling_eV": 3.96, "valence_top_at": "H", "conduction_bottom_at": "Γ", "valence_spin_splitting_meV": 0, "valence_spin_splitting_coefficient_α_eV_Å": 0, "conduction_spin_splitting_meV": 0, "conduction_spin_splitting_coefficient_α_eV_Å": 0}, "structure": {"cell": {"a": 10.32}, "sites": [["K", "8a", 0, 0, 0], ["Bi", "8b", 0.25, 0.25, 0.25], ["F", "48e", 0.1014, 0.14, 0.3093]], "relaxed_in": "r²SCAN", "starting_structure": "a calculated one from the Materials Project"}, "ground_state": {"method": "r²SCAN", "program": "dft", "energy_above_hull_meV_per_atom": 0, "magnetic_order": "none"}, "notes_on_the_results": {"notes": ["Without the coupling, neither edge is a threefold level that lies clear of the other bands, so no split-off energy is given."]}, "run_times": {"this_property": ["r²SCAN+SOC single point with band energies (32 atoms, 3×3×3 k-mesh, with a search for the band edges over many further k-points): 22 s on 16 vCPUs (AMD EPYC)."]}}